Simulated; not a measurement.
{"formula": "ZrTi2Mn9", "space_group": "C2/m", "property": "altermagnetism and spin splitting", "method": {"name": "r²SCAN", "program": "dft", "known_error": "Its classing of a given order agreed with a second analysis for all 137 antiferromagnets in our tests, so it is as sure as the calculated order and structure."}, "notes": ["The remaining notes are on the crystal's structure and ground state.", "r²SCAN can give a metal moments that are too large, or that the real one lacks, and can choose the wrong order.", "r²SCAN's large moments on Mn made several metals' volumes over 5% too large in our tests."], "structure": {"cell": {"a": 8.692, "b": 5.083, "c": 8.568, "beta": 110.73}, "sites": [["Zr", "2a", 0, 0, 0], ["Ti", "4i", 0.1278, 0, 0.4238], ["Mn", "2d", 0, 0.5, 0.5], ["Mn", "4i", 0.3344, 0, 0.0108], ["Mn", "4i", 0.4079, 0, 0.7338], ["Mn", "8j", 0.173, 0.2469, 0.7413]], "relaxed_in": "r²SCAN", "starting_structure": "a calculated one from the Alexandria database"}, "values": {"is_altermagnet": false, "largest_spin_moment_within_a_sphere_μB": 3.26}, "ground_state": {"method": "r²SCAN", "program": "dft", "energy_above_hull_meV_per_atom": 68, "magnetic_order": "antiferromagnetic"}, "notes_on_the_results": {"notes": ["In the calculated order, spins are opposed in all of the Mn1–Mn3 pairs at 2.41 Å and in all of the Mn3–Mn4 pairs at 2.42 Å. An element's sites are numbered as they come in the structure. The real crystal's pattern can be another.", "It isn't an altermagnet, since a translation takes one spin's atoms to the other's, which makes the two spins' bands the same at every k-point. None of the orders that were searched is one.", "The remaining notes are on the crystal's structure and ground state.", "The crystal's relaxation began in space group R-3m with 12 atoms in the primitive cell, and didn't keep that symmetry."]}}